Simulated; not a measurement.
{"formula": "ZrCo2SiC", "space_group": "Cmcm", "property": "a calculation that gave no result", "of": {"calculation": "magnetocrystalline anisotropy", "settings": {"functional": "r2SCAN", "self-consistent": false}}, "method": {"name": "magnetocrystalline anisotropy, for the crystal as relaxed in r²SCAN", "program": "dft"}, "notes": ["The remaining notes are on the crystal's structure and ground state.", "r²SCAN puts the magnetic metals Cr, Fe and Co too low in energy beside many of their compounds, so one that has been made can seem unstable, most of all where that element is among its competing phases.", "r²SCAN can give a metal moments that are too large, or that the real one lacks, and can choose the wrong order."], "structure": {"cell": {"a": 3.506, "b": 10.456, "c": 6.558}, "sites": [["Zr", "4c", 0, 0.4591, 0.25], ["Co", "8f", 0, 0.1656, 0.0583], ["Si", "4c", 0, 0.7343, 0.25], ["C", "4a", 0, 0, 0]], "relaxed_in": "r²SCAN", "starting_structure": "a calculated one, made by putting other elements into a structure from the Materials Project or the Crystallography Open Database and relaxing it with the learned potential PET-OMat"}, "ground_state": {"method": "r²SCAN", "program": "dft", "energy_above_hull_meV_per_atom": 46, "magnetic_order": "antiferromagnetic"}, "notes_on_the_results": {"notes": ["The anisotropy is not settled, since the spins' response to spin–orbit coupling comes out unstable. An unstable response may be the method's fault, or the calculated collinear order may be no minimum."]}, "run_times": {"this_calculation": ["r²SCAN single point with force-theorem magnetic anisotropy, stopped by an error, 3 runs (20 atoms, 162 k-points, spin-polarised): 64 s to 2.8 min each on 16 vCPUs (AMD EPYC), summing to 5.2 min."]}}